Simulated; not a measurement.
{"material": "amorphous Si₆₇N₂₃H₁₀ at 2.348 g/cm³", "nominal_atomic_percent": {"H": 10.0, "N": 23.0, "Si": 67.0}, "how_its_cells_were_made": "Learned potentials (NEPs) cooled 6 melts of about 109 atoms (starting temperature 3100 to 3500 K) at 6.8 to 29 K/ps, at the stated density. Of several coolings of each, the amorphous one of lowest energy was annealed by the learned potential PET-MAD. The amorphous ones were 6 from NEP89. VASP, in r²SCAN+rVV10 without spin, then relaxed each glass's atoms at 0 K. Springs hindered gas molecules from forming while it was hot. The density is an input. So fast a quench leaves far more dangling bonds than a real film has, and the composition may really crystallise or unmix.", "cell": "Number 3 of 6. One cell's values scatter about the glass's.", "atoms_in_the_cell": {"H": 11, "N": 25, "Si": 73}, "structure": {"method": "A learned potential's quench, last relaxed in r²SCAN+rVV10 by our DFT code.", "cubic_cell_side_angstrom": 11.948, "positions_angstrom": {"H": [[3.51, 9.68, 1.16], [10.81, 9.6, 4.35], [11.22, 4.93, 7.03], [7.55, 10.13, 5.65], [1.53, 3.17, 0.29], [1.84, 3.41, 10.46], [0.17, 10.39, 0.59], [3.04, 10.08, 10.27], [9.22, 7.87, 3.91], [5.31, 9.7, 10.19], [6.62, 8.52, 4.45]], "N": [[1.66, 0.53, 1.12], [5.58, 0.66, 2.47], [4.87, 10.45, 4.33], [7.54, 5.51, 9.8], [1.4, 10.22, 2.93], [7.81, 9.85, 11.75], [0.88, 0.66, 4.91], [1.53, 8.17, 4.69], [2.24, 7.52, 2.06], [1.78, 5.39, 4.02], [9.45, 9.7, 2.09], [0.64, 5.27, 1.62], [2.43, 3.12, 5.54], [8.5, 0.32, 2.82], [5.4, 6.56, 10.48], [11.26, 11.83, 2.65], [5.07, 1.07, 5.3], [9.64, 11.84, 0.33], [1.48, 2.85, 2.75], [4.85, 8.04, 2.72], [11.57, 7.85, 2.64], [3.04, 0.42, 3.52], [6.74, 10.09, 2.33], [7.51, 2.37, 4.32], [10.38, 2.15, 3.86]], "Si": [[5.53, 5.29, 4.87], [10.35, 1.0, 11.13], [8.75, 2.81, 8.42], [1.91, 11.28, 4.26], [0.9, 3.81, 9.38], [9.01, 5.05, 8.95], [8.39, 1.01, 9.86], [10.91, 3.39, 5.0], [9.37, 5.19, 4.77], [10.23, 8.75, 3.28], [7.43, 3.97, 5.03], [1.19, 8.49, 3.04], [3.11, 6.23, 6.96], [7.91, 9.18, 1.42], [5.53, 8.61, 7.24], [11.31, 6.47, 1.56], [4.69, 0.19, 3.85], [0.58, 1.88, 8.13], [11.51, 10.0, 6.94], [4.23, 5.03, 1.34], [11.9, 6.28, 7.04], [0.34, 0.38, 9.96], [10.89, 4.76, 10.41], [0.57, 3.55, 1.36], [1.88, 1.53, 6.14], [2.14, 9.13, 9.54], [1.89, 7.06, 10.57], [4.02, 6.67, 11.59], [4.79, 1.71, 1.24], [6.03, 3.54, 0.4], [10.19, 11.81, 6.15], [10.4, 8.47, 9.82], [2.57, 1.54, 2.26], [11.2, 0.65, 4.21], [7.91, 11.45, 6.25], [6.32, 6.44, 6.86], [4.35, 0.54, 11.08], [6.77, 1.4, 5.55], [9.25, 5.54, 2.37], [8.4, 3.51, 1.46], [10.34, 7.97, 7.49], [8.77, 6.34, 6.84], [9.76, 11.41, 1.98], [1.7, 9.49, 5.81], [11.54, 6.89, 11.22], [0.65, 11.22, 1.73], [0.05, 10.13, 9.22], [1.54, 6.54, 5.3], [2.16, 5.78, 2.33], [4.92, 3.48, 8.23], [6.91, 3.09, 7.13], [8.76, 2.0, 3.2], [10.51, 2.07, 7.04], [3.72, 8.22, 1.42], [7.11, 6.68, 11.02], [7.0, 11.77, 2.04], [5.51, 6.4, 2.74], [10.39, 3.16, 0.18], [5.89, 5.5, 9.13], [3.82, 4.12, 6.14], [7.51, 6.82, 1.48], [5.78, 9.26, 3.47], [5.01, 1.15, 8.81], [7.04, 11.75, 8.42], [3.16, 8.55, 7.5], [1.6, 5.85, 8.63], [4.55, 10.24, 6.03], [7.93, 11.63, 11.83], [1.33, 3.72, 4.29], [4.05, 0.53, 6.66], [2.17, 0.58, 11.39], [8.11, 8.76, 10.43], [6.37, 9.65, 9.13]]}}, "density": {"method": "It's an input.", "g_per_cm3": 2.35}, "pressure": {"method": "The static pressure at that density, in r²SCAN+rVV10 by our DFT code.", "known_error": "It was within 1.5 GPa of VASP's in 19 films. It depends on the quench, and isn't a prediction of a deposited film's stress.", "gpa": -0.8}, "thermal_conductivity": {"method": "Calculated by the harmonic theory of Allen and Feldman, in r²SCAN+rVV10 without spin, by our plane-wave PAW DFT code. That relaxed the cell's atoms again at its volume, to 0.003 eV/Å, and found its force constants by perturbation theory, at 500 eV and the k-point (¼, ¼, ¼). They were interpolated to 4×4×4 wavevectors, with the long-ranged forces of the Born charges. A mode's diffusivity sums its couplings to the others by the heat flux, and we gave that sum's delta function a Gaussian's standard deviation of 1.3 meV, which is four spacings of the lower half of the modes. The modes have Bose–Einstein statistics, and the structure is frozen at every temperature. Anharmonicity, the long free paths of sound waves, any electrons' heat and a film's interfaces are left out.", "known_error": "It failed its check, and can read far too low. For 17 films of silicon nitride, silicon and carbon at room temperature, it gave a median 0.7 of the measured value, and 0.4 to 1.0 for eight in ten. It told them apart no better than one constant does. Hydrogenated silicon came out at a third of the measured value, and a bulk diamond-like carbon at under a tenth. Three carbon films read 0.8 to 1.5 at room temperature, and 0.4 to 0.9 at 100 K.", "cautions": ["Some of these results are doubtful; see the notes after them."], "at_300_k_w_per_m_k": 0.773, "along_x_y_and_z_at_300_k_w_per_m_k": [0.797, 0.812, 0.712], "by_temperature_w_per_m_k": {"100 K": 0.414, "150 K": 0.573, "200 K": 0.671, "250 K": 0.733, "300 K": 0.773, "400 K": 0.822, "500 K": 0.848, "600 K": 0.863}, "notes_on_the_results": {"cautions": ["In this cell, halving or doubling the Gaussian changes the value at 100 K by 18%."]}}, "dielectric_response": {"method": "Perturbation theory in r²SCAN+rVV10 by our DFT code, on a shifted 2×2×2 mesh, with the ions' part from the harmonic modes at Γ. One soft mode can dominate that part in a cell.", "known_error": "These weren't checked against measurements, and defect levels in a quenched cell's gap can inflate them. In 16 cells the electronic constant was a median 7% above that of a method in VASP, and the static one 11%.", "electronic_dielectric_constant": 10.3, "static_dielectric_constant": 12.7, "mean_born_charges_e": {"H": -0.56, "N": -3.23, "Si": 1.19}}, "run_times": ["r²SCAN+rVV10 relaxation, perturbation theory with a field and Allen–Feldman sums in our DFT code (109 atoms): 896 s on 16 vCPUs (AMD EPYC)."]}